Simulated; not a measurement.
{"formula": "La2Au3ZnGa4", "space_group": "P-4m2", "property": "Mössbauer parameters", "of": {"nucleus": "197Au"}, "method": {"name": "r²SCAN", "program": "dft", "known_error": "Those of linear gold(I) were 11 to 38% too small, and those of square-planar gold(III) up to 1.9 mm/s off, most of all where the measured one is near zero."}, "notes": ["Spin–orbit coupling is left out, which can move the gradients at and beside Au. In our tests it moved some heavy elements' by next to nothing, and Bi's in Bi₂Se₃ by over half.", "Where the asymmetry is near 1, the signs and Vzz's axis say little.", "The line was fitted to shifts from −1.47 to +2.45 mm/s, so one outside that range may be further off."], "values": {"sites": {"Au1": {"isomer_shift_mm_per_s": null, "quadrupole_splitting_mm_per_s": -1.01, "Vzz_1e21_V_per_m2": -9.55, "asymmetry": 0, "Vzz_axis": "along c"}, "Au2": {"isomer_shift_mm_per_s": null, "quadrupole_splitting_mm_per_s": 0.21, "Vzz_1e21_V_per_m2": 1.69, "asymmetry": 0.98}}}, "structure": {"cell": {"a": 4.4, "c": 10.611}, "sites": [["La", "2g", 0, 0.5, 0.248], ["Au", "1a", 0, 0, 0], ["Au", "2g", 0, 0.5, 0.6303], ["Zn", "1b", 0.5, 0.5, 0], ["Ga", "1c", 0.5, 0.5, 0.5], ["Ga", "1d", 0, 0, 0.5], ["Ga", "2g", 0, 0.5, 0.8691]], "relaxed_in": "r²SCAN", "starting_structure": "a calculated one from the Alexandria database"}, "ground_state": {"method": "r²SCAN", "program": "dft", "energy_above_hull_meV_per_atom": 0, "magnetic_order": "none"}, "notes_on_the_results": {"notes": ["The parameters are for atoms at rest. Velocities are for the γ ray of 77.3 keV. The splitting has the sign of eQVzz, for the ground level's tabulated quadrupole moment Q of +547 mb (Stone, IAEA, INDC(NDS)-0833, 2021). A site's number counts its element's sites in the structure's order.", "At Au1 the isomer shift comes out as +3.47 mm/s.", "At Au2 the isomer shift comes out as +4.59 mm/s.", "At Au2 the asymmetry is so near 1 that the quadrupole splitting and Vzz have no sign.", "By Löwdin's projections in the DFT code, Au1's d orbitals hold 9.58 electrons, and dxy + dx²−y² − (dxz + dyz)/2 − dz² is +0.03, with z along the axis of Vzz; Au2's d orbitals hold 9.51 electrons, and dxy + dx²−y² − (dxz + dyz)/2 − dz² is −0.01, with z along the axis of Vzz. These counts move charge from anions to cations, so they compare only between sites with like neighbours, and to about 0.03 electron. A positive imbalance makes Vzz more positive, but uneven p orbitals, which aren't counted, often outweigh it.", "The isomer shift is against a source in Pt, from the density at the nucleus by a straight line that is fitted to the measured shifts of 12 sites. It misses those by nearly a fifth of their range, so the shift isn't given as a value."]}, "run_times": {"this_property": ["r²SCAN single point with electric field gradients (10 atoms, 1,960 k-points): 2.2 min on 4 vCPUs (Intel Xeon).", "r²SCAN single point with electric field gradients on a coarser k-mesh as a check (10 atoms, 968 k-points): 43 s on 4 vCPUs (Intel Xeon).", "r²SCAN single point (10 atoms, 432 k-points): 52 s on 4 vCPUs (AMD EPYC).", "Together these used 15 vCPU-minutes."]}}